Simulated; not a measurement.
{"formula": "TaVIr2Si2", "space_group": "Pm", "property": "Mössbauer parameters", "of": {"nucleus": "193Ir"}, "method": {"name": "r²SCAN", "program": "dft", "known_error": "These runs use's own PAW data, which differ from the ground state's."}, "notes": ["Spin–orbit coupling is left out, which can move the gradients at and beside Ta and Ir. In our tests it moved some heavy elements' by next to nothing, and Bi's in Bi₂Se₃ by over half.", "Where the asymmetry is near 1, the signs and Vzz's axis say little.", "The remaining notes are on the crystal's structure and ground state.", "In an intermetallic compound, boride, carbide or silicide of a transition metal, the gap in r²SCAN can be too wide as well as too narrow."], "values": {"sites": {"Ir1": {"isomer_shift_mm_per_s": 1.77, "quadrupole_splitting_mm_per_s": -0.16, "Vzz_1e21_V_per_m2": -0.91, "asymmetry": 0.93, "Vzz_axis": "at 12° to its shortest bond (to Ta)"}, "Ir2": {"isomer_shift_mm_per_s": 1.74, "quadrupole_splitting_mm_per_s": -1.37, "Vzz_1e21_V_per_m2": -8.9, "asymmetry": 0.09, "Vzz_axis": "along its bonds to Si and Ta"}, "Ir3": {"isomer_shift_mm_per_s": 1.62, "quadrupole_splitting_mm_per_s": -1.98, "Vzz_1e21_V_per_m2": -11.7, "asymmetry": 0.79, "Vzz_axis": "along a"}, "Ir4": {"isomer_shift_mm_per_s": 1.68, "quadrupole_splitting_mm_per_s": -1.36, "Vzz_1e21_V_per_m2": -8.84, "asymmetry": 0.07, "Vzz_axis": "along its bonds to Si and Ta"}, "Ir5": {"isomer_shift_mm_per_s": 1.67, "quadrupole_splitting_mm_per_s": -1.8, "Vzz_1e21_V_per_m2": -10.6, "asymmetry": 0.81, "Vzz_axis": "along b"}, "Ir6": {"isomer_shift_mm_per_s": 1.78, "quadrupole_splitting_mm_per_s": 1.85, "Vzz_1e21_V_per_m2": 12.0, "asymmetry": 0.15, "Vzz_axis": "along its bonds to Si and V"}, "Ir7": {"isomer_shift_mm_per_s": 1.73, "quadrupole_splitting_mm_per_s": -1.81, "Vzz_1e21_V_per_m2": -10.7, "asymmetry": 0.77, "Vzz_axis": "along b"}, "Ir8": {"isomer_shift_mm_per_s": 1.63, "quadrupole_splitting_mm_per_s": -1.36, "Vzz_1e21_V_per_m2": -8.82, "asymmetry": 0.01, "Vzz_axis": "along its bonds to Si and Ta"}}, "mean_isomer_shift_mm_per_s": 1.7}, "structure": {"cell": {"a": 8.229, "b": 4.117, "c": 12.339, "beta": 109.47}, "sites": [["Ta", "1a", 0, 0, 0], ["Ta", "1a", 0.2512, 0, 0.496], ["Ta", "1a", 0.5031, 0, 0.999], ["Ta", "1b", 0.1232, 0.5, 0.7456], ["V", "1a", 0.7473, 0, 0.4945], ["V", "1b", 0.3777, 0.5, 0.249], ["V", "1b", 0.6258, 0.5, 0.7445], ["V", "1b", 0.8754, 0.5, 0.2501], ["Ir", "1a", 0.1876, 0, 0.8736], ["Ir", "1a", 0.4416, 0, 0.3695], ["Ir", "1a", 0.6867, 0, 0.8673], ["Ir", "1a", 0.9323, 0, 0.3715], ["Ir", "1b", 0.0654, 0.5, 0.1298], ["Ir", "1b", 0.32, 0.5, 0.6236], ["Ir", "1b", 0.5672, 0.5, 0.1282], ["Ir", "1b", 0.8053, 0.5, 0.6169], ["Si", "1a", 0.1264, 0, 0.2506], ["Si", "1a", 0.3782, 0, 0.7472], ["Si", "1a", 0.627, 0, 0.2488], ["Si", "1a", 0.8697, 0, 0.742], ["Si", "1b", 0.2526, 0.5, 0.0027], ["Si", "1b", 0.5011, 0.5, 0.4931], ["Si", "1b", 0.7511, 0.5, 0.9975], ["Si", "1b", 0.9958, 0.5, 0.4951]], "relaxed_in": "r²SCAN", "starting_structure": "a calculated one from the Open Quantum Materials Database"}, "ground_state": {"method": "r²SCAN", "program": "dft", "energy_above_hull_meV_per_atom": 67, "magnetic_order": "none"}, "notes_on_the_results": {"notes": ["The parameters are for atoms at rest. Velocities are for the γ ray of 73 keV. The splitting has the sign of eQVzz, for the ground level's tabulated quadrupole moment Q of +751 mb (Stone, IAEA, INDC(NDS)-0833, 2021). A site's number counts its element's sites in the structure's order.", "By Löwdin's projections in the DFT code, Ir3's d orbitals hold 7.96 electrons, and dxy + dx²−y² − (dxz + dyz)/2 − dz² is −0.01, with z along the axis of Vzz; Ir6's d orbitals hold 7.93 electrons, and dxy + dx²−y² − (dxz + dyz)/2 − dz² is +0.01, with z along the axis of Vzz; Ir7's d orbitals hold 7.95 electrons, and dxy + dx²−y² − (dxz + dyz)/2 − dz² is −0.01, with z along the axis of Vzz. These counts move charge from anions to cations, so they compare only between sites with like neighbours, and to about 0.03 electron. A positive imbalance makes Vzz more positive, but uneven p orbitals, which aren't counted, often outweigh it.", "The isomer shift is against Ir metal, from the density at the nucleus by a straight line that is fitted to the measured shifts of 7 sites. So few sites make the known error itself unsure, and five of them are complex ions, which we calculated in salts of our own choice."]}, "run_times": {"this_property": ["r²SCAN single point with electric field gradients (24 atoms, 120 k-points): 3.1 min on 4 vCPUs (Intel Xeon).", "r²SCAN single point (24 atoms, 120 k-points): 63 s on 16 vCPUs (Intel Xeon).", "Together these used 29 vCPU-minutes."]}}